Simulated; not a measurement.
{"formula": "ZrP2Se7", "space_group": "Fddd", "property": "relaxed structure and formation energy", "method": {"name": "r²SCAN+rVV10", "program": "dft"}, "notes": ["A learned potential took the relaxation's first steps, and DFT finished it. No distortion of lower symmetry was looked for, except any that an order of spins or orbitals brings, so the crystal may be unstable against one.", "The hull is built from a list of measured and predicted phases of these elements, in the same method. Most of those were relaxed by a learned potential and then loosely by DFT, which in a few left the potential's cell as it was.", "In our tests the cohesive energies of 22 transition metals missed by 0.4 eV per atom on average, and a compound carries its elements' errors in proportion.", "A label such as Se1 counts that element's sites, in the structure's order.", "Our list of phases has no other structure of this formula, so none was compared.", "The gap in r²SCAN+rVV10 is typically 20 to 30% too narrow, by our tests."], "structure": {"origin_choice": 2, "cell": {"a": 8.99, "b": 15.552, "c": 31.516}, "sites": [["Zr", "16g", 0.125, 0.125, 0.0163], ["P", "32h", 0.1193, 0.3186, 0.0683], ["Se", "16f", 0.125, 0.4084, 0.125], ["Se", "32h", 0.0355, 0.2872, 0.4225], ["Se", "32h", 0.0794, 0.0027, 0.9486], ["Se", "32h", 0.0861, 0.3425, 0.7347]], "relaxed_in": "r²SCAN+rVV10", "before_relaxation": {"source": "a guess, made by putting other elements into another crystal's structure, and relaxing or resizing it with learned potentials", "space_group": "Fddd", "origin_choice": 2, "cell": {"a": 9.436, "b": 15.718, "c": 31.784}, "sites": [["Zr", "16g", 0.125, 0.125, 0.0131], ["P", "32h", 0.1248, 0.316, 0.0674], ["Se", "16f", 0.125, 0.4018, 0.125], ["Se", "32h", 0.0268, 0.287, 0.4263], ["Se", "32h", 0.0767, 0.0017, 0.949], ["Se", "32h", 0.0996, 0.3396, 0.7328]]}}, "values": {"formation_energy_eV_per_atom": -0.528, "energy_above_hull_meV_per_atom": 5, "cohesive_energy_eV_per_atom": 3.73, "band_gap_eV": 1.23, "gap_is_direct": false, "least_direct_gap_eV": 1.35, "density_g_per_cm3": 4.26, "volume_Å3_per_atom": 27.54, "magnetic_order": "none", "dimensions_of_bonding": 3, "is_polar": false, "nearest_neighbours_Å": {"P–Se": 2.17, "Zr–Se": 2.77}, "neighbours": {"Zr": "8 Se at 2.77 to 2.92 Å", "P": "4 Se at 2.17 to 2.27 Å", "Se1": "2 P at 2.27 Å (104° apart)", "Se2": "1 P at 2.17 Å and 1 Zr at 2.77 Å (P–Se–Zr 87°)", "Se3": "1 P at 2.21 Å and 2 Zr at 2.89 and 2.92 Å", "Se4": "1 P at 2.19 Å and 1 Zr at 2.83 Å (P–Se–Zr 92°)"}, "lowest_mixture_of_other_formulas": [{"formula": "ZrP2Se6", "space_group": "R3", "share_of_atoms": 0.9, "formation_energy_eV_per_atom": -0.593, "structure_is_from": "Alexandria"}, {"formula": "Se", "share_of_atoms": 0.1}], "energy_above_that_mixture_meV_per_atom": 5}, "notes_on_the_results": {"notes": ["Through its 8 Se, Zr shares edges with 2 Zr and 4 P. Through its 4 Se, P shares edges with 2 Zr, and a corner with 1 P (P–Se–P 104°).", "The formation energy is relative to ω-Zr (lower in r²SCAN+rVV10 than its usual form), black P (measured enthalpies usually start from red P or else from white P, which lies higher) and trigonal Se.", "The relaxed crystal is itself among the listed phases, one built by analogy with a form of ZrP₂S₇.", "No moments survive from a start with parallel spins.", "The band gap is indirect, from Γ to a point near k = (0.11, 1, 1). The least direct gap lies at Γ. Here k is in the reciprocal axes of the conventional cell."], "on_the_method": {"known_error": "On compounds with a large volume per atom in our tests, it missed measured formation enthalpies by 0.06 eV per atom and volumes by 1.7% on average. Its competing phases and elements may have used any of our builds. Put on one zero, their energies agreed within 0.13 meV per atom in nine of ten, but about one magnetic run in fifty ended in another state."}}, "run_times": {"relaxation_and_ground_state": ["The learned potential PET-MAD, first guess at the structure, which DFT may not use (40 atoms): 13 s on 4 vCPUs (AMD EPYC).", "r²SCAN+rVV10 single point, 2 runs (40 atoms): 16 s (48 k-points) and 34 s (15 k-points, spin-polarised) on 16 vCPUs.", "r²SCAN+rVV10 relaxation (40 atoms, 15 k-points, 8 steps): 51 s on 16 vCPUs (Intel Xeon).", "r²SCAN+rVV10 single point with band energies, 3 runs (40 atoms, 15 k-points): from 21 s (bands at 10 k-points) to 78 s (bands at 25 k-points) on 16 vCPUs (Intel Xeon), summing to 2.1 min.", "Together these used 61 vCPU-minutes."]}}